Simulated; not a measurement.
{"formula": "U3Al2Si3", "space_group": "I4cm", "property": "a calculation that gave no result", "of": {"calculation": "small strains"}, "method": {"name": "small strains, for the crystal as relaxed in r²SCAN", "program": "The DFT code for the ground state"}, "notes": ["The remaining notes are on the crystal's structure and ground state.", "A partly filled 5f shell has several states in r²SCAN, and a calculation can end in one that is up to 0.1 eV per atom above the lowest, with another gap and another ranking of the magnetic orders. In our tests, r²SCAN's volumes for metals with moments on uranium ran from 4% too small to 7% too large.", "DFT can miss strong correlation in the 5f bands of uranium, so the real states at the Fermi level may be quite different.", "r²SCAN can give a metal moments that are too large, or that the real one lacks, and can choose the wrong order."], "caution": "The crystal's structure or ground state is in some doubt; see the notes after the results.", "structure": {"cell": {"a": 7.732, "c": 11.087}, "sites": [["U", "4a", 0, 0, 0], ["U", "8c", 0.159, 0.659, 0.224], ["Al", "8c", 0.1363, 0.6363, 0.9193], ["Si", "4a", 0, 0, 0.2519], ["Si", "8c", 0.1508, 0.6508, 0.5345]], "relaxed_in": "r²SCAN", "starting_structure": "a calculated one from the Materials Project"}, "ground_state": {"method": "r²SCAN", "program": "dft", "energy_above_hull_meV_per_atom": 7, "magnetic_order": "antiferromagnetic", "kind_of_order_is_decided_in_this_method": false}, "notes_on_the_results": {"notes": ["A strained cell's electrons did not reach self-consistency.", "The remaining notes are on the crystal's structure and ground state.", "The ground state's moments on uranium are the spins alone, without the orbital moments that spin–orbit coupling brings. The real moments on uranium, and their order, may be quite different, and in many such metals they vanish.", "The magnetic order is undecided, since the lowest states are too close to rank with confidence.", "A distortion to a lower symmetry strains the crystal by up to 0.2% and shifts atoms by up to 0.02 Å, which is averaged out in the structure that is given.", "Spin–orbit coupling takes the ground state's density of states at the Fermi level from 0.62 to 0.79 per eV per atom. So large a change may come from a sharp peak, and is then unreliable."]}, "run_times": {"this_calculation": ["r²SCAN relaxation in a fixed cell for the elastic constants, with its SCF unconverged, 14 runs (32 atoms, 144 k-points, spin-polarised): 14 min to 1.7 h each on 16 vCPUs, summing to 11 h."]}}